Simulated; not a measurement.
{"formula": "Sc2SbTe", "space_group": "P4/mmm", "property": "plasma frequency and Fermi velocity", "method": {"name": "r²SCAN+rVV10", "program": "The DFT code and BoltzTraP2 26.3.1", "known_error": "In our tests on 28 metals, its plasma frequencies missed the measured ones by 13% in the median and were mostly too high, most of all in the magnets Fe and FeSn, at 1.7 and 2.6 times the measured."}, "notes": ["BoltzTraP2 interpolated the bands from 189 irreducible k-points. The sums over the Fermi surface are at 300 K, without spin–orbit coupling. The plasma frequency is Drude's, unscreened. All electrons are taken to have one mean free path λ, which isn't calculated. Correlations that make electrons heavier are left out."], "caution": "The crystal's structure or ground state is in some doubt; see the notes after the results.", "values": {"plasma_frequency_eV": 4.13, "rms_fermi_velocity_1e5_m_per_s": 5.97, "resistivity_times_mean_free_path_1e-16_ohm_m2": 17.6, "lowest_plasma_frequency_eV": 4.07, "highest_plasma_frequency_eV": 4.25, "resistivity_times_mean_free_path_along_best_axis_1e-16_ohm_m2": 17.3, "resistivity_times_mean_free_path_along_worst_axis_1e-16_ohm_m2": 17.8}, "structure": {"cell": {"a": 4.141, "c": 5.853}, "sites": [["Sc", "1a", 0, 0, 0], ["Sc", "1d", 0.5, 0.5, 0.5], ["Sb", "1b", 0, 0, 0.5], ["Te", "1c", 0.5, 0.5, 0]], "relaxed_in": "r²SCAN+rVV10", "starting_structure": "a calculated one from the Alexandria database"}, "ground_state": {"method": "r²SCAN+rVV10", "program": "dft", "energy_above_hull_meV_per_atom": 40, "magnetic_order": "none"}, "notes_on_the_results": {"notes": ["The plasma frequency is 4.07 eV in the ab plane and 4.25 along c, with a root mean square of 4.13. On their own k-mesh, these sums have 0.46 states per eV and atom at the Fermi level.", "The resistivity times λ is 17.8 × 10⁻¹⁶ Ω m² in the ab plane and 17.3 along c, with a harmonic mean of 17.6.", "The remaining notes are on the crystal's structure and ground state.", "The crystal lies 40 meV per atom above another structure of this formula, one built by analogy with a form of Sc₂CTe, in space group P6_3/mmc."]}, "run_times": {"this_property": ["r²SCAN+rVV10 single point with band energies, 3 runs (4 atoms, 490 k-points): from 8 s (bands at 84 k-points) to 13 s (bands at 320 k-points) on 4 vCPUs (AMD EPYC), summing to 30 s.", "BoltzTraP2, band interpolation and Boltzmann transport, 2 runs (4 atoms, 7 bands): 8 s (189 irreducible k-points) and 9 s (84 irreducible k-points) on 4 vCPUs (AMD EPYC).", "Together these used 3.1 vCPU-minutes."]}}